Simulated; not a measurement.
{"formula": "CoInPaS3", "space_group": "Cmcm", "property": "electric field gradients and quadrupole couplings", "method": {"name": "r²SCAN", "program": "dft", "known_error": "In our tests on 74 crystals, none a known magnet or with a U, 83 quadrupole couplings lay typically 10% from the measured ones, but small ones can be far off, and in four salts with nearly degenerate d orbitals Fe's Mössbauer splittings were mostly 1.6 to 3 times too large."}, "notes": ["The gradients are for atoms at rest. Vzz is the tensor's principal value of largest size. A coupling is the size of eQVzz/h, for the isotope's tabulated quadrupole moment Q (Stone, IAEA, INDC(NDS)-0833, 2021). A site's number counts its element's sites in the structure's order.", "Spin–orbit coupling is left out, which can move the gradients at and beside In and Pa. In our tests it moved some heavy elements' by next to nothing, and Bi's in Bi₂Se₃ by over half.", "The gradients are those of the magnetic state, whose order, uneven filling of the orbitals or slight distortion can give a site a gradient or an asymmetry that the structure's symmetry forbids. Where it makes a site's atoms differ, the largest is given. An NQR line leaves out the hyperfine field of that order, which would split it.", "The remaining notes are on the crystal's structure and ground state.", "Few compounds of Pa have been made, so a missing competing phase is likelier than usual.", "A partly filled 5f shell has several states in r²SCAN, and a calculation can end in one that is up to 0.1 eV per atom above the lowest, with another gap and another ranking of the magnetic orders. In our tests, r²SCAN's volumes for metals with moments on uranium, plutonium or americium ran from 6% too small to 15% too large.", "The ground state's moments on protactinium are the spins alone, without the orbital moments that spin–orbit coupling brings. The real moments on protactinium, and their order, may be quite different, and in many such metals they vanish.", "DFT can miss strong correlation in the 5f bands of protactinium, so the real states at the Fermi level may be quite different.", "Without a U, r²SCAN can turn an insulating sulfide or selenide with moments into a metal, as r²SCAN did GaV₄S₈ in our tests, though most such metals had no gap in HSE06 either.", "r²SCAN can give a metal moments that are too large, or that the real one lacks, and can choose the wrong order.", "r²SCAN puts the magnetic metals Cr, Fe and Co too low in energy beside many of their compounds, so this crystal's energy above the hull may be too high."], "caution": "Some of these results are doubtful; see the notes after them.", "values": {"sites": {"Co": {"Vzz_1e21_V_per_m2": 6.14, "asymmetry": 0.52, "isotope": "59Co", "quadrupole_coupling_size_MHz": 62.3, "highest_NQR_line_MHz": 13.0}, "In": {"Vzz_1e21_V_per_m2": 1.64, "asymmetry": 0.4, "Vzz_axis": "along c", "isotope": "115In", "quadrupole_coupling_size_MHz": 30.7, "highest_NQR_line_MHz": 5.05}, "Pa": {"Vzz_1e21_V_per_m2": null}, "S1": {"Vzz_1e21_V_per_m2": -4.98, "asymmetry": 0.71, "isotope": "33S", "quadrupole_coupling_size_MHz": 8.36, "highest_NQR_line_MHz": 4.52}, "S2": {"Vzz_1e21_V_per_m2": 3.92, "asymmetry": 0.44, "isotope": "33S", "quadrupole_coupling_size_MHz": 6.58, "highest_NQR_line_MHz": 3.39}}}, "structure": {"cell": {"a": 3.755, "b": 14.629, "c": 10.053}, "sites": [["Co", "4c", 0, 0.4675, 0.25], ["In", "4c", 0, 0.7521, 0.25], ["Pa", "4a", 0, 0, 0], ["S", "4c", 0, 0.0639, 0.25], ["S", "8f", 0, 0.374, 0.0687]], "relaxed_in": "r²SCAN", "starting_structure": "a calculated one from the Alexandria database"}, "ground_state": {"method": "r²SCAN", "program": "dft", "energy_above_hull_meV_per_atom": 77, "magnetic_order": "ferrimagnetic", "kind_of_order_is_decided_in_this_method": false}, "notes_on_the_results": {"notes": ["In 10²¹ V/m², Vzz comes out as +9.66 (asymmetry 0.32) at Pa. That isn't given as a value, since the f shell may be partly filled, and this calculation can't be relied on for which of its orbitals are filled.", "By Löwdin's projections, In's p orbital along the axis of Vzz holds 0.27 electrons, and the two across it 0.32 each on average. These counts move charge from anions to cations, so they compare only between sites with like neighbours, and to about 0.03 electron. In our tests an imbalance of under 0.2 electron followed the gradient poorly.", "At Co, S1 and S2, a coarser mesh of k-points may change the gradient by up to a quarter, or by 0.04 × 10²¹ V/m² where it is small.", "The remaining notes are on the crystal's structure and ground state.", "The magnetic order is undecided, since the lowest states are too close to rank with confidence."]}, "run_times": {"this_property": ["r²SCAN single point with electric field gradients, 2 runs (12 atoms, spin-polarised): 1.8 min (432 k-points) and 3.5 min (800 k-points) on 16 vCPUs (Intel Xeon).", "r²SCAN single point (12 atoms, 432 k-points, spin-polarised): 1.9 min on 16 vCPUs (Intel Xeon).", "Together these used 1.9 vCPU-hours."]}}